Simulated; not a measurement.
{"property": "migration barrier of a dopant or an impurity", "host": "GeO2", "host_structure": "rutile", "guest": "H", "defect": "interstitial H", "charge": 1, "unpaired_electrons": 0, "choice_of_charge": "A rough first look in r²SCAN tried the charges +1 and −1, and set aside −1, for which it had no lowest form that held its carriers. This one was taken as the only one left. It needn't be the stable one at a given Fermi level.", "definition": "The highest point of the lowest path that was found on which the guest can travel without end in at least one direction, counted from the defect's lowest form (a form is a relaxed local minimum), at a fixed charge and spin. As for diffusion in equilibrium, the path needn't pass through that form, though a guest that starts there has to get out of it first. The guest may take a host atom's site while that atom stays beside it (within 3.3 Å for the lowest form, unless the path has a lower one, and about 4.7 Å on the way, or 0.3 Å more in the larger cell). It leaves out the energy to form the defect, and any trapping at others.", "method": "Plane-wave PAW DFT in our DFT code, on the host's r²SCAN lattice, with the supercell fixed and all atoms free. Forms were relaxed from many starts and joined by climbing-image elastic bands, in r²SCAN at 420 eV, in 96 sites with one mean-value k-point. The search then went on from its low forms and hops in 288 sites with one mean-value k-point. In all it took 66 relaxations and 39 bands in r²SCAN. r²SCAN's barrier is from single points on the deciding structures, at 520 eV with 2×2×2 k-points. HSE06's adds to each of those the change from r²SCAN to HSE06 in the 96-site cell, where both relaxed the forms and the bands. HSE06 had no search of its own. The barrier has no spin polarisation. Single points at 420 eV, with the searches' k-points, then tested the lowest form and the highest saddle against r²SCAN's triplet and, if that lay under 2.5 eV above, against a start with opposite spins. Warnings about magnetism can come from those. A charged cell has a uniform background, and no correction, which would nearly cancel in a barrier. There is no zero-point, thermal, spin–orbit or added dispersion term.", "known_errors": "Against measured barriers of interstitials, r²SCAN missed 13 in covalent semiconductors, mostly silicon, by 0.11 eV on average (at worst 0.75 too low); 5 of H, Li and He in TiO₂, SnO₂ and In₂O₃ by 0.42 eV on average (at worst 1.15 too low); and 10 loosely measured ones, most in nitrides, by 0.43 eV on average (at worst 1.15 too low). HSE06 did about as well. None was of a halogen or in HfO₂, ZrO₂ or Al₂O₃, and a measured barrier can include trapping or be along a harder direction. The search can miss a lower form or path. A second one, with other random starts and twice the effort, moved 3 of 97 barriers by over 0.1 eV. VASP, on the same structures, came within 0.02 eV of 18 r²SCAN barriers of closed-shell defects in hosts with a gap, on average, and 0.11 at worst.", "migration_barrier_eV": {"r2SCAN": 0.71, "HSE06": 0.73}, "r2SCAN_barrier_is_for_travel": "along [0 0 1]", "directions": {"about": "These are r²SCAN's as relaxed, and those by extent count from form A. Directions and planes are in the conventional cell, and stand for their equivalents, which together may span more dimensions than one path does. All but the lowest had a lighter search, and so are upper bounds.", "r2SCAN_barriers_by_extent_of_travel_eV": {"along [0 0 1]": 0.71, "in all three dimensions": 1.63}}, "path": {"about": "Structures and energies here are r²SCAN's as relaxed, before the final single points, and energies count from form A. A letter stands for all of a form's copies by symmetry, and a hop may be taken either way. Up to five of the lowest forms are listed, with those on the path. Other atoms than those named may lie well off their sites.", "forms": {"A": {"r2SCAN_energy_eV": 0.0, "is": "H between the sites. Nearest to the guest are 1 O at 0.99 Å."}}, "hops": [{"hop": 1, "between": ["A", "A"], "largest_moves": "H by 1.6 Å", "r2SCAN_energies_along_it_eV": [0.0, 0.18, 0.71, 0.26, 0.0], "is_the_highest": true}], "a_sequence_of_hops_that_repeats": [1], "at_the_highest_saddle": "Nearest to the guest are 2 O at 1.22 to 1.28 Å and 1 Ge at 2.00 Å."}, "r2SCAN_as_relaxed_by_sites_in_the_supercell_eV": {"96": 0.71, "288": 0.71, "96, for the larger cell's form and saddle": 0.71}, "structures": {"about": "The cells are the host's r²SCAN ones. The atoms are those within 4.5 Å of the guest, in Å from it, as r²SCAN relaxed them. The saddle needn't lie beside the lowest form.", "space_group": "P4_2/mnm (136)", "conventional_cell_ang": [[4.41, 0.0, 0.0], [0.0, 4.41, 0.0], [0.0, 0.0, 2.87]], "supercell_ang": [[8.821, 8.821, 8.609], [8.821, -8.821, -8.609], [-8.821, 8.821, -8.609]], "lowest_form": ["H 0.00 0.00 0.00", "O -0.78 0.60 0.00", "O 1.70 -0.96 0.00", "O -0.45 -1.52 -1.43", "O -0.45 -1.52 1.43", "Ge 0.52 2.21 0.00", "O 1.29 1.23 -1.42", "O 1.29 1.23 1.42", "Ge -1.85 -0.21 1.49", "Ge -1.85 -0.22 -1.49", "Ge 0.42 -2.43 0.00", "O -2.64 -1.00 0.00", "Ge 2.64 -0.15 -1.44", "Ge 2.64 -0.15 1.44", "O -0.93 0.68 2.86", "O -0.93 0.68 -2.86", "O -0.44 2.91 1.42", "O -0.44 2.91 -1.42", "O 1.76 -1.00 2.86", "O 1.76 -1.00 -2.86", "Ge 0.42 2.05 -2.87", "Ge 0.42 2.05 2.87", "O 3.48 0.70 0.00", "O -3.09 1.19 1.42", "O -3.09 1.19 -1.42", "Ge 0.42 -2.37 2.87", "Ge 0.42 -2.37 -2.87", "O 1.28 -3.22 1.44", "O 1.28 -3.22 -1.44", "O -0.93 -3.73 0.00", "O 1.82 3.46 0.00", "O -2.66 -1.03 2.90", "O -2.66 -1.03 -2.90", "O -2.64 3.40 0.00", "O 3.96 -1.51 1.43", "O 3.96 -1.51 -1.43", "Ge -3.99 2.05 0.00"], "highest_saddle": ["H 0.00 0.00 0.00", "O 1.01 -0.19 0.66", "O -0.93 -0.63 -0.60", "Ge -0.24 -1.81 0.81", "O 0.65 1.95 -0.69", "O -1.56 1.47 0.76", "Ge 2.07 0.64 -0.72", "O 1.16 -0.26 -2.12", "O -1.06 -0.79 2.18", "Ge -2.47 0.65 -0.67", "O 0.63 -2.49 -0.67", "Ge -0.17 -1.61 -2.12", "Ge -0.21 2.84 0.75", "O -1.56 1.46 -2.10", "O 0.64 1.96 2.18", "Ge 1.99 0.64 2.20", "O 2.85 1.45 0.75", "Ge -2.42 0.59 2.19", "O -3.26 -0.27 0.75", "O 0.67 -2.49 2.22", "O -1.60 -2.99 0.75", "O 3.34 -0.75 -0.68", "Ge -0.21 2.82 -2.12", "O -1.05 -0.75 -3.53", "O 1.13 -0.25 3.61", "O -3.24 -0.27 -2.09", "O 2.87 1.47 -2.14", "O -1.07 3.67 -0.68", "O -1.57 -2.92 -2.08", "Ge -0.22 -1.60 3.64", "O 3.29 -0.75 2.16", "O 0.64 1.95 -3.55", "Ge 1.99 0.60 -3.57", "O 2.85 -2.96 0.75", "O -1.55 1.44 3.62", "O -3.78 1.96 -0.68", "Ge -2.41 0.60 -3.54", "O 0.65 -2.47 -3.55", "O 1.14 4.16 0.75", "Ge 2.01 -3.84 -0.68", "O -1.07 3.67 2.19"]}, "warnings_in_any_run_including_those_set_aside": {"cutoff_below_recommended": "The cutoff of 420 eV is below the recommended 500 eV.", "lost_moment": "An atom or the cell lost its initial magnetic moment."}, "run_times": ["a first look at one charge, with several r²SCAN relaxations side by side, in our DFT code (97 atoms): 142 s on 16 vCPUs (AMD EPYC).", "a stretch of the search, which is many r²SCAN relaxations and elastic bands, in our DFT code, 2 runs (97 to 289 atoms): 2,164 to 3,031 s each on 16 vCPUs (AMD EPYC).", "r²SCAN single point, in our DFT code, 2 runs (97 atoms): 17 to 19 s each on 16 vCPUs (AMD EPYC).", "r²SCAN single point, at the higher cutoff and on the finer mesh, in our DFT code, 2 runs (289 atoms): 324 to 355 s each on 16 vCPUs (AMD EPYC).", "relaxations in r²SCAN and then in HSE06, in our DFT code (97 atoms): 78 s on 16 vCPUs (AMD EPYC).", "elastic bands in r²SCAN and then in HSE06, with their ends' relaxations, in our DFT code (97 atoms): 305 s on 16 vCPUs (AMD EPYC).", "HSE06 single point, in our DFT code (97 atoms): 65 s on 16 vCPUs (AMD EPYC).", "r²SCAN single points that test a closed shell against spin-polarised states, in our DFT code, 3 runs (97 to 289 atoms): 30 to 389 s each on 16 vCPUs (AMD EPYC)."]}